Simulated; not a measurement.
{"formula": "CrTeS4", "space_group": "P2/m", "property": "magnetic moments under pressure", "method": {"name": "r²SCAN+rVV10, from cells of slightly less and more volume with the shape and atoms relaxed, at 0 K", "program": "dft", "known_error": "In our tests of r²SCAN on three strongly magnetic metals, the net moment's fall with pressure was within 12% of the measured one in two of them, but three times too small in YFe₂, and in 29 crystals whose d ln m/d ln V was 1 or more, another meta-GGA found no magnetic order in half, and typically differed by a factor of two in the rest."}, "notes": ["Its molecules, chains or layers are only weakly bound to one another, so the modulus, and any slope per GPa, is rough.", "The values leave out spin–orbit coupling.", "The remaining notes are on the crystal's structure and ground state.", "r²SCAN+rVV10 can give a metal moments that are too large, or that the real one lacks, and can choose the wrong order."], "caution": "The crystal's structure or ground state is in some doubt; see the notes after the results.", "values": {"log_moment_slope_with_log_volume": 0.34, "hydrostatic_bulk_modulus_GPa": 26.9}, "structure": {"cell": {"a": 6.225, "b": 3.571, "c": 5.688, "beta": 91.7}, "sites": [["Cr", "1a", 0, 0, 0], ["Te", "1e", 0.5, 0.5, 0], ["S", "2m", 0.3134, 0, 0.2528], ["S", "2n", 0.1441, 0.5, 0.7661]], "relaxed_in": "r²SCAN+rVV10", "starting_structure": "a calculated one from the Alexandria database"}, "ground_state": {"method": "r²SCAN+rVV10", "program": "dft", "energy_above_hull_meV_per_atom": 48, "magnetic_order": "antiferromagnetic", "kind_of_order_is_decided_in_this_method": false}, "notes_on_the_results": {"notes": ["With 2% less and more volume (steps of 0.02 in ln V), and the shape and atoms relaxed, in the same magnetic order, the pressure changes by +0.61 and −0.47 GPa, which is a bulk modulus of 26.9 GPa. Each 1% of volume changes a by 0.07%, b by 0.08% and c by 0.85%, and the angles too.", "The integral of the spin density's size, which is 0.63 μB per atom, changes by −0.75% when squeezed and by +0.63% when stretched, so d ln m/d ln V is 0.34.", "The remaining notes are on the crystal's structure and ground state.", "The magnetic order is undecided, since the lowest states are too close to rank with confidence.", "The ground state's bands, in r²SCAN+rVV10, touch or overlap only slightly, and that functional can close a real gap."]}, "run_times": {"this_property": ["r²SCAN+rVV10 relaxation in a fixed cell, 7 runs (12 atoms, 336 k-points, spin-polarised): from 20 s (1 step) to 37 s (4 steps) on 16 vCPUs (AMD EPYC), summing to 3.2 min."]}}